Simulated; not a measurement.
{"formula": "MoMn2P12", "space_group": "C2/c", "property": "surface energy and band edges", "of": {"face": "(0 0 1)", "termination": "P, with Mn at 0.39 Å beneath it as cut"}, "method": {"name": "r²SCAN on a slab, with HSE06 for the band edges that are marked so", "program": "dft", "known_error": "In our tests on ten faces, ionisation energies were on average 0.4 eV off in HSE06 and 0.8 in r²SCAN, and up to 1.1 and 1.7 too low (MgO), and seven faces' affinities 0.3 and 0.4 eV off on average, and up to 0.9 and 1.2; the surface energy is untested."}, "notes": ["The slab has no spin, so any moment that Mn would take up at the face is left out.", "The band edges given are the crystal's own.", "Broken P–P bonds may be left dangling, and a face that rebonds can have a far lower energy and other band edges.", "The surface stress is rough: in our test on one face of a metal, it went from 0.8 to 1.9 N/m with the mesh and the thickness.", "The cut parts a slightly buckled plane of atoms, and a face that ends in the whole plane can have very different values.", "The cut breaks 8.8 Mn–P (2.20 to 2.29 Å), 4.4 Mo–P (2.65 Å), 4.4 P–P (2.19 to 2.29 Å) and 2.2 Mn–Mn (2.86 Å) bonds per nm², for the two new faces together.", "The slab is bare and stoichiometric. A learned potential (PET-OMat) chose its cut and starting positions, from which r²SCAN relaxed it, with its middle held. A reconstruction may have been missed."], "caution": "Some of these results are doubtful; see the notes after them.", "values": {"surface_energy_J_per_m2": 1.62, "ionisation_energy_eV": 5.04, "electron_affinity_eV": 4.79, "ionisation_energy_hse06_eV": 5.14, "electron_affinity_hse06_eV": 4.39, "work_function_eV": 4.94, "gap_at_face_eV": 0.0, "tensile_surface_stress_averaged_over_directions_N_per_m": 2.3, "outer_atoms_move_out_from_slab_middle_A": {"P": -0.17}}, "structure": {"cell": {"a": 15.977, "b": 5.72, "c": 10.572, "beta": 115.95}, "sites": [["Mo", "4e", 0, 0.1952, 0.25], ["Mn", "8f", 0.1806, 0.3093, 0.0458], ["P", "8f", 0.0332, 0.4548, 0.9266], ["P", "8f", 0.0616, 0.1399, 0.6668], ["P", "8f", 0.1165, 0.0518, 0.5046], ["P", "8f", 0.1532, 0.325, 0.241], ["P", "8f", 0.1781, 0.3239, 0.8366], ["P", "8f", 0.2271, 0.323, 0.5751]], "relaxed_in": "r²SCAN", "starting_structure": "a calculated one from the Materials Project", "slab": {"atoms": 90, "thickness_A": 28.5, "surface_cell": {"a": 5.72, "b": 8.49, "gamma": 109.7}}}, "ground_state": {"method": "r²SCAN", "program": "dft", "energy_above_hull_meV_per_atom": 11, "magnetic_order": "none"}, "notes_on_the_results": {"notes": ["The face has states of its own at the Fermi level. Moments or a larger reconstruction could open a gap and lower the energy.", "HSE06 was run on a mesh that is coarse for a slab with no gap, so its band edges are less sure.", "The remaining notes are on the crystal's structure and ground state.", "In r²SCAN, a gap as narrow as this crystal's is often half the real one, or less."]}, "run_times": {"this_property": ["The learned potential PET-OMat, first guess at the structure, which DFT may not use (30 atoms): 8 s on 4 vCPUs (Intel Xeon).", "The learned potential PET-OMat, screening and relaxations of candidate slabs, 4 runs: from 1.8 min (at most 128 atoms, 1 face) to 7.8 min (at most 128 atoms, 12 faces) on 16 vCPUs, summing to 14 min.", "r²SCAN relaxation in a fixed cell, 9 runs (cell with vacuum): from 36 s (60 atoms, 12 k-points, 7 steps) to 2.2 min (90 atoms, 28 k-points, 7 steps) on 16 vCPUs (AMD EPYC), summing to 13 min.", "r²SCAN single point, 12 runs: from 18 s (60 atoms, 8 k-points, cell with vacuum) to 3.8 min (90 atoms, 70 k-points, cell with vacuum) on 16 vCPUs (AMD EPYC), summing to 19 min.", "HSE06 single point with band energies (30 atoms, 36 k-points, bands at 4 k-points): 37 s on 16 vCPUs (AMD EPYC).", "r²SCAN single point with band energies (30 atoms, 36 k-points, bands at 1 k-point): 34 s on 4 vCPUs (AMD EPYC).", "r²SCAN single point with band energies (30 atoms, 50 k-points, bands at 1 k-point): 11 s on 16 vCPUs (AMD EPYC).", "HSE06 single point, 3 runs (cell with vacuum): from 3.2 min (60 atoms, 8 k-points) to 13 min (90 atoms, 8 k-points) on 16 vCPUs (AMD EPYC), summing to 20 min.", "Together these used 18 vCPU-hours.", "These runs were for 3 cuts of its faces together."]}}